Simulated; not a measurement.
{"formula": "Ca2Rh3P3", "space_group": "Immm", "property": "electric field gradients and quadrupole couplings", "method": {"name": "r²SCAN", "program": "dft", "known_error": "In our tests on 74 crystals, 83 quadrupole couplings of various elements lay typically 10% from the measured ones, and within 25% four times in five, though small ones can be far off."}, "notes": ["The gradients are for atoms at rest. Vzz is the tensor's principal value of largest size. A coupling is the size of eQVzz/h, for the isotope's tabulated quadrupole moment Q (Stone, IAEA, INDC(NDS)-0833, 2021). A site's number counts its element's sites in the structure's order."], "caution": "Some of these results are doubtful; see the notes after them.", "structure": {"cell": {"a": 3.979, "b": 4.019, "c": 33.642}, "sites": [["Ca", "4i", 0, 0, 0.1753], ["Ca", "4j", 0.5, 0, 0.0723], ["Rh", "2a", 0, 0, 0], ["Rh", "2c", 0.5, 0.5, 0], ["Rh", "4j", 0.5, 0, 0.2526], ["Rh", "4j", 0.5, 0, 0.39], ["P", "4i", 0, 0, 0.2887], ["P", "4i", 0, 0, 0.3562], ["P", "4j", 0.5, 0, 0.4583]], "relaxed_in": "r²SCAN", "starting_structure": "a calculated one, made by putting other elements into a structure from the Materials Project or the Crystallography Open Database and relaxing it with the learned potential PET-OMat"}, "values": {"sites": {"Ca1": {"Vzz_1e21_V_per_m2": 1.62, "asymmetry": 0.14, "Vzz_axis": "along a", "isotope": "43Ca", "quadrupole_coupling_size_MHz": 1.6, "highest_NQR_line_MHz": 0.342}, "Ca2": {"Vzz_1e21_V_per_m2": 0.27, "asymmetry": 0.31, "Vzz_axis": "along a", "isotope": "43Ca", "quadrupole_coupling_size_MHz": 0.27, "highest_NQR_line_MHz": 0.057}, "Rh1": {"Vzz_1e21_V_per_m2": -4.01, "asymmetry": 0.13}, "Rh2": {"Vzz_1e21_V_per_m2": 3.81, "asymmetry": 0.06}, "Rh3": {"Vzz_1e21_V_per_m2": 1.92, "asymmetry": 0.98}, "Rh4": {"Vzz_1e21_V_per_m2": 11.5, "asymmetry": 0.23}, "P1": {"Vzz_1e21_V_per_m2": -2.77, "asymmetry": 0.96}, "P2": {"Vzz_1e21_V_per_m2": 7.23, "asymmetry": 0.2}, "P3": {"Vzz_1e21_V_per_m2": 1.9, "asymmetry": 0.86}}}, "ground_state": {"method": "r²SCAN", "program": "dft", "energy_above_hull_meV_per_atom": 41, "magnetic_order": "none"}, "notes_on_the_results": {"notes": ["At Rh1, Rh2, Rh3, Rh4, P1, P2 and P3, a coarser mesh of k-points may change the gradient by up to a quarter, or by 0.04 × 10²¹ V/m² where it is small.", "Where the asymmetry is near 1, Vzz's sign and axis say little.", "The remaining notes are on the crystal's structure and ground state.", "Another structure of this formula, one from OQMD in space group Pmmn, lies 31 meV per atom below the crystal."]}, "run_times": {"this_property": ["r²SCAN single point with electric field gradients, 2 runs (16 atoms): 13 s (324 k-points) and 40 s (768 k-points) on 16 vCPUs (Intel Xeon)."]}}